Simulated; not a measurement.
{"formula": "ZnAl2S4", "space_group": "I-4", "property": "lattice thermal conductivity", "of": {"temperature_K": 600}, "method": {"name": "the phonons' Boltzmann equation with three-phonon, four-phonon and isotope scattering, and wave-like tunnelling between branches, on forces from r²SCAN", "program": "The DFT code, phono3py 4.13 and FourPhonon 1.3, with our own scripts for the force constants", "known_error": "In our test of r²SCAN near 300 K on 44 crystals that are bonded in three dimensions, it lay typically 13% above single crystals' measured values and 50% above polycrystals', and one in ten was off by a factor of 2."}, "notes": ["The crystal is taken as perfectly ordered, and any mixing of its elements on one kind of site, as in a solid solution, would usually lower the conductivity, and greatly if their masses differ widely.", "The conductivity is a mean over directions, for the perfect lattice as it is at 0 K, whether or not that survives to this temperature.", "The force constants were fitted to the forces in 206 randomly displaced supercells, with Born charges found by perturbation theory with r²SCAN.", "The strongest bonds set the cubic forces' share, which says little of a loosely held atom.", "The carriers' medians are weighted by the heat that each mode carries, and that of the free path needn't be the product of the other two. These medians follow whichever modes still carry the heat, so more scattering can raise them.", "Branches are counted from the lowest at each wavevector.", "The phonons' mesh has 1,694 wavevectors, and a listed mode's share of the heat is that of all its equivalent wavevectors together. The modes nearest Γ also stand for the longer waves that the mesh misses, so their shares, and those of the lowest frequencies, depend on the mesh.", "Tunnelling between branches is in the conductivity, and is left out of the shares of the heat and of the medians.", "An element's sites are numbered in the order in which the structure lists them.", "Wavevectors q are in the reciprocal axes of the conventional cell.", "The remaining notes are on the crystal's structure and ground state.", "The gap in r²SCAN is typically 20 to 30% too narrow, by our tests."], "structure": {"cell": {"a": 5.314, "c": 10.348}, "sites": [["Zn", "2a", 0, 0, 0], ["Al", "2b", 0, 0, 0.5], ["Al", "2c", 0, 0.5, 0.25], ["S", "8g", 0.2434, 0.2433, 0.6291]], "relaxed_in": "r²SCAN", "starting_structure": "a calculated one from the Open Quantum Materials Database"}, "values": {"conductivity_W_per_m_K": 6.4, "conductivity_by_axis_W_per_m_K": {"a": 6.2, "b": 6.2, "c": 7.0}, "isotopically_pure_conductivity_W_per_m_K": 6.5, "conductivity_in_100_nm_grains_W_per_m_K": 3.5, "conductivity_by_axis_within_one_100_nm_grain_W_per_m_K": {"a": 3.4, "b": 3.4, "c": 3.8}, "frequency_below_which_heat_is_carried_in_100_nm_grains_cm-1": {"50%": 66, "90%": 126}, "percent_of_heat_by_the_lowest_three_branches_in_100_nm_grains": 89, "lattice_thermal_diffusivity_mm2_per_s": 3.4, "isochoric_heat_capacity_MJ_per_m3_K": 1.9, "heat_carriers": {"median_free_path_nm": 78, "median_speed_km_per_s": 3.3, "median_lifetime_ps": 20, "percent_of_heat_capacity_that_carries_half_the_heat": 0.67}, "frequency_below_which_heat_is_carried_cm-1": {"50%": 52, "90%": 90}, "percent_of_heat_by_frequency_cm-1": {"0 to 20": 7, "20 to 40": 26, "40 to 60": 26, "60 to 80": 25, "80 to 100": 9, "100 to 120": 1, "120 to 140": 1, "over 140": 5}, "percent_of_heat_by_branch": {"1": 37, "2": 31, "3": 26, "4": 1, "5": 0, "6": 1, "7 to 21": 4}, "modes_that_carry_the_most_heat": [{"branch": 3, "at": "q = (1/11, 0, 0)", "equivalent_wavevectors": 4, "frequency_cm-1": 29, "speed_km_per_s": 5.0, "lifetime_ps": 73, "percent_of_heat": 3.9}, {"branch": 3, "at": "q = (1/11, 0, 1/7)", "equivalent_wavevectors": 8, "frequency_cm-1": 43, "speed_km_per_s": 5.7, "lifetime_ps": 33, "percent_of_heat": 3.6}, {"branch": 1, "at": "q = (1/11, 0, 1/7)", "equivalent_wavevectors": 8, "frequency_cm-1": 19, "speed_km_per_s": 2.7, "lifetime_ps": 130, "percent_of_heat": 3.3}, {"branch": 2, "at": "q = (1/11, 0, 0)", "equivalent_wavevectors": 4, "frequency_cm-1": 22, "speed_km_per_s": 3.8, "lifetime_ps": 100, "percent_of_heat": 3.1}, {"branch": 3, "at": "q = (0, 0, 1/7)", "equivalent_wavevectors": 2, "frequency_cm-1": 25, "speed_km_per_s": 5.3, "lifetime_ps": 120, "percent_of_heat": 2.7}, {"branch": 1, "at": "q = (1/11, 0, 0)", "equivalent_wavevectors": 4, "frequency_cm-1": 21, "speed_km_per_s": 3.7, "lifetime_ps": 90, "percent_of_heat": 2.6}, {"branch": 3, "at": "q = (1/11, 1/11, 0)", "equivalent_wavevectors": 4, "frequency_cm-1": 45, "speed_km_per_s": 5.3, "lifetime_ps": 36, "percent_of_heat": 1.8}, {"branch": 2, "at": "q = (1/11, 1/11, 1/7)", "equivalent_wavevectors": 8, "frequency_cm-1": 29, "speed_km_per_s": 3.4, "lifetime_ps": 50, "percent_of_heat": 1.8}], "heat_capacity_weighted_anharmonic_linewidth_percent_of_frequency": 1.9, "cubic_forces_at_classical_thermal_displacements_percent_of_harmonic": 24, "four_phonon_percent_of_heat_carrying_phonons_scattering": 13, "tunnelling_percent_of_conductivity": 2}, "ground_state": {"method": "r²SCAN", "program": "dft", "energy_above_hull_meV_per_atom": 0, "magnetic_order": "none"}, "notes_on_the_results": {"notes": ["The conductivity would be 16% higher without four-phonon scattering, and 1% lower in the relaxation-time approximation.", "Our own correction for the longest sound waves, which phono3py's mesh samples poorly, gives 12% of the conductivity.", "The grains' walls are taken to scatter every phonon. The conductivity in grains includes 0.13 W/(m K) of tunnelling, which was calculated again with the walls' scattering added to the modes' widths. The values by axis within one grain include tunnelling.", "By the fitted force constants, the lowest optical mode at Γ is 120 cm⁻¹, moving the atoms mostly perpendicular to c, with 47% of its kinetic energy on S, 43% on Zn and 10% on Al; and the lowest mode of the waves that double the cell, at q = (1/2, 0, 1/2), is 73 cm⁻¹, with 43% of its kinetic energy on Zn, 40% on S and 17% on Al (11% on Al2). A mode can be low because its atoms are heavy, so these shares needn't show which atom is held most loosely.", "A separate calculation of its harmonic spectrum, by frozen waves, found no imaginary mode at its own wavevectors."]}, "run_times": {"this_property": ["Drawing of randomly displaced supercells: 1 s on 4 vCPUs (AMD EPYC).", "r²SCAN single point, 52 runs: from 5 s (35 atoms, 12 k-points) to 11 s (35 atoms, 24 k-points) on 16 vCPUs, summing to 6.1 min.", "r²SCAN single point, 158 runs: from 7 s (21 atoms, 12 k-points) to 20 s (35 atoms, 9 k-points) on 4 vCPUs (AMD EPYC), summing to 31 min.", "r²SCAN DFPT permittivity and Born charges with their ground state (7 atoms, 75 k-points, further k-points of its own for the field's response): 14 s on 4 vCPUs (AMD EPYC).", "phono3py and FourPhonon, phonon Boltzmann transport with three-phonon scattering and randomly sampled four-phonon processes, after a fit of force constants to given forces (7 atoms, 1,694 three-phonon q-points): 5.0 min on 16 vCPUs (AMD EPYC).", "Together these used 5.1 vCPU-hours."]}}